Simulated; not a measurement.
{"formula": "MnCoGe", "space_group": "Pnma", "property": "lattice thermal conductivity", "of": {"temperature_K": 600}, "method": {"name": "the phonons' Boltzmann equation with three-phonon, four-phonon and isotope scattering but none by electrons or spins, and wave-like tunnelling between branches, on forces from r²SCAN", "program": "The DFT code, phono3py 4.13 and FourPhonon 1.3, with our own scripts for the force constants", "known_error": "In our test on six metals, against the lattice's part in published calculations that have the electrons' scattering, three came within 15% and three were about 2 to 4 times too high, and four carbides and nitrides that we checked for their high values were 4 to 9 times too high."}, "notes": ["The crystal is taken as perfectly ordered, and any mixing of its elements on one kind of site, as in a solid solution, would usually lower the conductivity, and greatly if their masses differ widely.", "The conductivity is a mean over directions, for the perfect lattice as it is at 0 K, whether or not that survives to this temperature.", "The force constants were fitted to the forces in 118 randomly displaced supercells, without the long-range forces of Born charges, which need a gap.", "The forces are those of the ferromagnetic state that was calculated, at 0 K. Heat that the spins carry is left out, and so is their scattering of phonons. That scattering would lower the lattice's part, above all where the spins are disordered.", "In r²SCAN the crystal has no gap, or one of under 0.1 eV. Heat that electrons carry, which is most of a good metal's, is left out, and so is their scattering of phonons. In our test, InAs, InSb and black phosphorus, whose calculated gaps are under 0.1 eV, came within 13% of their measured conductivities. Cu, TiC and θ-TaN came within 15% of the lattice's part in published calculations that have that scattering, but W was 4 times as high. Al was about 2 to 3.5 times as high as published even without it. TiN, HfN, TaC and NbC, which were checked for their high values, were 4 to 9 times as high as published lattice parts.", "The strongest bonds set the cubic forces' share, which says little of a loosely held atom.", "The carriers' medians are weighted by the heat that each mode carries, and that of the free path needn't be the product of the other two. These medians follow whichever modes still carry the heat, so more scattering can raise them.", "Branches are counted from the lowest at each wavevector.", "The phonons' mesh has 637 wavevectors, and a listed mode's share of the heat is that of all its equivalent wavevectors together. The modes nearest Γ also stand for the longer waves that the mesh misses, so their shares, and those of the lowest frequencies, depend on the mesh.", "Tunnelling between branches is in the conductivity, and is left out of the shares of the heat and of the medians. Tunnelling isn't calculated again for any figure in grains, with one isotope or without four-phonon scattering.", "The grains' walls are taken to scatter every phonon.", "The heat capacity and the diffusivity too are the vibrations' alone.", "The supercells' electrons are smeared by 0.2 eV, which weakens any anomaly that comes from the Fermi surface.", "Wavevectors q are in the reciprocal axes of the conventional cell.", "The remaining notes are on the crystal's structure and ground state.", "A real form can lie above another if it is made at high pressure or temperature. DFT can also misrank two forms, as r²SCAN puts rutile above anatase, and hcp Co above bcc.", "r²SCAN puts the magnetic metals Cr, Fe and Co too low in energy beside many of their compounds, so one that has been made can seem unstable, most of all where that element is among its competing phases.", "r²SCAN can give a metal moments that are too large, or that the real one lacks, and can choose the wrong order.", "r²SCAN's large moments on Mn made several metals' volumes over 5% too large in our tests."], "values": {"conductivity_W_per_m_K": 2.9, "conductivity_by_axis_W_per_m_K": {"a": 2.4, "b": 3.1, "c": 3.3}, "isotopically_pure_conductivity_W_per_m_K": 2.9, "conductivity_in_100_nm_grains_W_per_m_K": 2.4, "lattice_thermal_diffusivity_mm2_per_s": 0.93, "isochoric_heat_capacity_MJ_per_m3_K": 3.12, "heat_carriers": {"median_free_path_nm": 8.7, "median_speed_km_per_s": 2.4, "median_lifetime_ps": 3.5, "percent_of_heat_capacity_that_carries_half_the_heat": 1.4}, "frequency_below_which_heat_is_carried_cm-1": {"50%": 67, "90%": 196}, "percent_of_heat_by_frequency_cm-1": {"0 to 25": 8, "25 to 50": 26, "50 to 75": 21, "75 to 100": 13, "100 to 125": 8, "125 to 150": 4, "150 to 175": 6, "175 to 200": 3, "200 to 225": 4, "225 to 250": 3, "over 250": 3}, "percent_of_heat_by_branch": {"1": 20, "2": 20, "3": 23, "4": 5, "5": 3, "6": 3, "7 to 36": 27}, "modes_that_carry_the_most_heat": [{"branch": 3, "at": "q = (0, 0, 1/7)", "equivalent_wavevectors": 2, "frequency_cm-1": 40, "speed_km_per_s": 5.6, "lifetime_ps": 22, "percent_of_heat": 3.9}, {"branch": 3, "at": "q = (0, 1/13, 0)", "equivalent_wavevectors": 2, "frequency_cm-1": 36, "speed_km_per_s": 5.2, "lifetime_ps": 21, "percent_of_heat": 3.1}, {"branch": 3, "at": "q = (1/7, 0, 0)", "equivalent_wavevectors": 2, "frequency_cm-1": 37, "speed_km_per_s": 4.4, "lifetime_ps": 19, "percent_of_heat": 2.6}, {"branch": 3, "at": "q = (0, 1/13, 1/7)", "equivalent_wavevectors": 4, "frequency_cm-1": 56, "speed_km_per_s": 5.6, "lifetime_ps": 8.2, "percent_of_heat": 2.5}, {"branch": 3, "at": "q = (1/7, 1/13, 1/7)", "equivalent_wavevectors": 8, "frequency_cm-1": 67, "speed_km_per_s": 5.0, "lifetime_ps": 5.1, "percent_of_heat": 2.3}, {"branch": 3, "at": "q = (1/7, 0, 1/7)", "equivalent_wavevectors": 4, "frequency_cm-1": 56, "speed_km_per_s": 5.1, "lifetime_ps": 6.8, "percent_of_heat": 1.9}, {"branch": 2, "at": "q = (0, 1/13, 0)", "equivalent_wavevectors": 2, "frequency_cm-1": 20, "speed_km_per_s": 3.0, "lifetime_ps": 36, "percent_of_heat": 1.7}, {"branch": 2, "at": "q = (0, 0, 1/7)", "equivalent_wavevectors": 2, "frequency_cm-1": 21, "speed_km_per_s": 3.0, "lifetime_ps": 34, "percent_of_heat": 1.7}], "heat_capacity_weighted_anharmonic_linewidth_percent_of_frequency": 2.6, "cubic_forces_at_classical_thermal_displacements_percent_of_harmonic": 25, "four_phonon_percent_of_heat_carrying_phonons_scattering": 11, "tunnelling_percent_of_conductivity": 12}, "structure": {"cell": {"a": 5.903, "b": 3.828, "c": 6.89}, "sites": [["Mn", "4c", 0.0147, 0.25, 0.194], ["Co", "4c", 0.161, 0.25, 0.558], ["Ge", "4c", 0.2707, 0.25, 0.882]], "relaxed_in": "r²SCAN", "starting_structure": "a calculated one from the Materials Project"}, "ground_state": {"method": "r²SCAN", "program": "dft", "energy_above_hull_meV_per_atom": 21, "magnetic_order": "ferromagnetic"}, "notes_on_the_results": {"notes": ["The conductivity would be 11% higher without four-phonon scattering, and unchanged in the relaxation-time approximation.", "Our own correction for the longest sound waves, which phono3py's mesh samples poorly, gives 11% of the conductivity.", "A separate calculation of its harmonic spectrum, by frozen waves, found no imaginary mode at its own wavevectors.", "The remaining notes are on the crystal's structure and ground state.", "The crystal lies 21 meV per atom above another structure of this formula, one built by analogy with a form of MnRhGe, in space group Ima2."]}, "run_times": {"this_property": ["Drawing of randomly displaced supercells: 2 s on 4 vCPUs (AMD EPYC).", "r²SCAN single point, 122 runs (spin-polarised): from 49 s (36 atoms, 48 k-points) to 3.5 min (60 atoms, 4×4×4 k-mesh) on 16 vCPUs (AMD EPYC), summing to 3.3 h.", "phono3py and FourPhonon, phonon Boltzmann transport with three-phonon scattering and randomly sampled four-phonon processes, after a fit of force constants to given forces (12 atoms, 637 three-phonon q-points): 3.4 min on 16 vCPUs (AMD EPYC).", "Together these used 54 vCPU-hours."]}}